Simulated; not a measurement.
{"series": "Wurtzites with 8 B on cation sites, in a cell of 48 formula units, as a film at 0% strain", "what_changes": "the host", "about": "These values are gathered from the members' own records, and the series may have further members that aren't given here. A pair of members is compared in the methods that have both. The methods disagree on it if two put it in opposite orders, each by more than any stated margin, and it's otherwise too close to tell if one is within that margin. Signs are counted likewise. A percentage is null where the mean size is within the margin. Agreement between methods doesn't show that they're right.", "quantities": [{"quantity": "the wurtzite phase's gap, in eV", "methods_and_checks": ["DFT, from structures that the learned potential PET-MAD proposed. Each semilocal functional has its own relaxations, and any other method is a single point on those of r²SCAN+rVV10. A film is a bulk cell, strained from its own composition's stress-free wurtzite phase. The gap counts a defect's level. The nearest checks against measurements follow. The HSE06 gap, against AlScN, AlBN, AlYN and ZnMgO films: 12% off on 13 values (mark 10%); the changes are 39% off; 7 of 8 go the right way. This missed our marks."], "members": [{"member": "AlN", "r²SCAN+rVV10": 4.99, "r²SCAN": 5.0, "PBEsol": 4.23, "LDA": 4.48, "HSE06": 5.76}, {"member": "GaN", "r²SCAN+rVV10": 2.68, "r²SCAN": 2.61, "PBEsol": 2.29, "LDA": 2.58, "HSE06": 3.56}, {"member": "Al0.67Sc0.33N", "r²SCAN+rVV10": 2.53, "r²SCAN": 2.51, "PBEsol": 2.22, "LDA": 2.2, "HSE06": 3.39}], "agreement": {"margin": 0.03, "all methods": {"on_each_member's_sign": {"agree": 3, "disagree": 0}, "on_each_pair's_order": {"agree": 3, "disagree": 0}}, "r²SCAN against r²SCAN+rVV10": {"on_each_member's_sign": {"agree": 3, "disagree": 0}, "on_each_pair's_order": {"agree": 3, "disagree": 0}, "mean_difference": -0.0267, "mean_absolute_difference_as_percent_of_the_mean_size": 1.0, "mean_absolute_difference_in_changes_between_members_as_percent_of_their_mean_size": 3.3}, "PBEsol against r²SCAN+rVV10": {"on_each_member's_sign": {"agree": 3, "disagree": 0}, "on_each_pair's_order": {"agree": 3, "disagree": 0}, "mean_difference": -0.487, "mean_absolute_difference_as_percent_of_the_mean_size": 14.3, "mean_absolute_difference_in_changes_between_members_as_percent_of_their_mean_size": 18.3}, "LDA against r²SCAN+rVV10": {"on_each_member's_sign": {"agree": 3, "disagree": 0}, "on_each_pair's_order": {"agree": 3, "disagree": 0}, "mean_difference": -0.313, "mean_absolute_difference_as_percent_of_the_mean_size": 9.2, "mean_absolute_difference_in_changes_between_members_as_percent_of_their_mean_size": 16.7}, "HSE06 against r²SCAN+rVV10": {"on_each_member's_sign": {"agree": 3, "disagree": 0}, "on_each_pair's_order": {"agree": 3, "disagree": 0}, "mean_difference": 0.837, "mean_absolute_difference_as_percent_of_the_mean_size": 24.6, "mean_absolute_difference_in_changes_between_members_as_percent_of_their_mean_size": 4.5}}}, {"quantity": "the barrier to uniform reversal by the layered hexagonal structure, in meV per formula unit", "methods_and_checks": ["DFT, from structures that the learned potential PET-MAD proposed. Each semilocal functional has its own relaxations, and any other method is a single point on those of r²SCAN+rVV10. A film is a bulk cell, strained from its own composition's stress-free wurtzite phase. A barrier is its top over the starting state, so it leaves out the larger climb from any lower structure on the way. Barriers have no measured values. The nearest checks against measurements follow, for r²SCAN+rVV10. The steepest slope of a uniform reversal's energy against its polarisation, in stress-free cells, against alloy films' coercive fields: 4.0 times as large on 9 values (mark 50%). This missed our marks. In clamped AlScN it's 6 times. Films switch by nuclei and moving walls. That slope's relative changes, against those of coercive fields: the changes are 39% off; 12 of 14 go the right way. This met our marks."], "members": [{"member": "AlN", "r²SCAN+rVV10": 364.4, "r²SCAN": 359.0, "PBEsol": 351.7, "LDA": 366.6, "HSE06": 360.9}, {"member": "GaN", "r²SCAN+rVV10": 416.0, "r²SCAN": 397.0, "PBEsol": 410.0, "LDA": 437.0, "HSE06": 402.0}, {"member": "Al0.67Sc0.33N", "r²SCAN+rVV10": 230.0, "r²SCAN": 235.4, "PBEsol": 200.9, "LDA": 200.3, "HSE06": 233.2}], "agreement": {"margin": 2.0, "all methods": {"on_each_member's_sign": {"agree": 3, "disagree": 0}, "on_each_pair's_order": {"agree": 3, "disagree": 0}}, "r²SCAN against r²SCAN+rVV10": {"on_each_member's_sign": {"agree": 3, "disagree": 0}, "on_each_pair's_order": {"agree": 3, "disagree": 0}, "mean_difference": -6.33, "mean_absolute_difference_as_percent_of_the_mean_size": 2.9, "mean_absolute_difference_in_changes_between_members_as_percent_of_their_mean_size": 13.1}, "PBEsol against r²SCAN+rVV10": {"on_each_member's_sign": {"agree": 3, "disagree": 0}, "on_each_pair's_order": {"agree": 3, "disagree": 0}, "mean_difference": -15.9, "mean_absolute_difference_as_percent_of_the_mean_size": 4.7, "mean_absolute_difference_in_changes_between_members_as_percent_of_their_mean_size": 12.4}, "LDA against r²SCAN+rVV10": {"on_each_member's_sign": {"agree": 3, "disagree": 0}, "on_each_pair's_order": {"agree": 3, "disagree": 0}, "mean_difference": -2.17, "mean_absolute_difference_as_percent_of_the_mean_size": 5.2, "mean_absolute_difference_in_changes_between_members_as_percent_of_their_mean_size": 27.3}, "HSE06 against r²SCAN+rVV10": {"on_each_member's_sign": {"agree": 3, "disagree": 0}, "on_each_pair's_order": {"agree": 3, "disagree": 0}, "mean_difference": -4.77, "mean_absolute_difference_as_percent_of_the_mean_size": 2.0, "mean_absolute_difference_in_changes_between_members_as_percent_of_their_mean_size": 9.2}}}, {"quantity": "the barrier on the lowest free path found, in meV per formula unit", "methods_and_checks": ["DFT, from structures that the learned potential PET-MAD proposed. Each semilocal functional has its own relaxations, and any other method is a single point on those of r²SCAN+rVV10. A film is a bulk cell, strained from its own composition's stress-free wurtzite phase. A barrier is its top over the starting state, so it leaves out the larger climb from any lower structure on the way. On a free path the rows of atoms needn't reverse in step, so its barrier depends on the cell's size. The main method is r²SCAN+rVV10. The other methods have only the saddle that is highest in the main one. Barriers have no measured values. The nearest checks against measurements follow, for r²SCAN+rVV10. The steepest slope of a uniform reversal's energy against its polarisation, in stress-free cells, against alloy films' coercive fields: 4.0 times as large on 9 values (mark 50%). This missed our marks. In clamped AlScN it's 6 times. Films switch by nuclei and moving walls. That slope's relative changes, against those of coercive fields: the changes are 39% off; 12 of 14 go the right way. This met our marks."], "members": [{"member": "AlN", "r²SCAN+rVV10": 81.6, "r²SCAN": 77.9, "PBEsol": 79.5, "LDA": 83.3, "HSE06": 77.9}, {"member": "GaN", "r²SCAN+rVV10": 111.6, "r²SCAN": 104.2, "PBEsol": 108.3, "LDA": 117.2, "HSE06": 102.0}, {"member": "Al0.67Sc0.33N", "r²SCAN+rVV10": 65.3, "r²SCAN": 59.9, "PBEsol": 53.3, "LDA": 58.3, "HSE06": 62.7}], "agreement": {"margin": 2.0, "all methods": {"on_each_member's_sign": {"agree": 3, "disagree": 0}, "on_each_pair's_order": {"agree": 3, "disagree": 0}}, "r²SCAN against r²SCAN+rVV10": {"on_each_member's_sign": {"agree": 3, "disagree": 0}, "on_each_pair's_order": {"agree": 3, "disagree": 0}, "mean_difference": -5.5, "mean_absolute_difference_as_percent_of_the_mean_size": 6.4, "mean_absolute_difference_in_changes_between_members_as_percent_of_their_mean_size": 8.0}, "PBEsol against r²SCAN+rVV10": {"on_each_member's_sign": {"agree": 3, "disagree": 0}, "on_each_pair's_order": {"agree": 3, "disagree": 0}, "mean_difference": -5.8, "mean_absolute_difference_as_percent_of_the_mean_size": 6.7, "mean_absolute_difference_in_changes_between_members_as_percent_of_their_mean_size": 21.4}, "LDA against r²SCAN+rVV10": {"on_each_member's_sign": {"agree": 3, "disagree": 0}, "on_each_pair's_order": {"agree": 3, "disagree": 0}, "mean_difference": 0.1, "mean_absolute_difference_as_percent_of_the_mean_size": 5.5, "mean_absolute_difference_in_changes_between_members_as_percent_of_their_mean_size": 27.2}, "HSE06 against r²SCAN+rVV10": {"on_each_member's_sign": {"agree": 3, "disagree": 0}, "on_each_pair's_order": {"agree": 3, "disagree": 0}, "mean_difference": -5.3, "mean_absolute_difference_as_percent_of_the_mean_size": 6.2, "mean_absolute_difference_in_changes_between_members_as_percent_of_their_mean_size": 15.1}}}, {"quantity": "the polarisation that reverses by the layered hexagonal structure, in μC/cm²", "methods_and_checks": ["DFT, from structures that the learned potential PET-MAD proposed. Each semilocal functional has its own relaxations, and any other method is a single point on those of r²SCAN+rVV10. A film is a bulk cell, strained from its own composition's stress-free wurtzite phase. The nearest checks against measurements follow, for r²SCAN+rVV10. The polarisation, against the remanent one of AlScN, AlBN, AlYN, AlGdN, GaScN and ZnMgO films: 7% off on 15 values (mark 10%); the changes are 37% off; 6 of 6 go the right way. This met our marks."], "members": [{"member": "AlN", "r²SCAN+rVV10": 143.3, "r²SCAN": 143.0, "PBEsol": 142.2, "LDA": 144.5}, {"member": "GaN", "r²SCAN+rVV10": 142.1, "r²SCAN": 141.3, "PBEsol": 142.2, "LDA": 145.6}, {"member": "Al0.67Sc0.33N", "r²SCAN+rVV10": 102.1, "r²SCAN": 103.0, "PBEsol": 99.0, "LDA": 99.0}], "agreement": {"margin": 0.3, "all methods": {"on_each_member's_sign": {"agree": 3, "disagree": 0}, "on_each_pair's_order": {"agree": 2, "disagree": 1}}, "r²SCAN against r²SCAN+rVV10": {"on_each_member's_sign": {"agree": 3, "disagree": 0}, "on_each_pair's_order": {"agree": 3, "disagree": 0}, "mean_difference": -0.0667, "mean_absolute_difference_as_percent_of_the_mean_size": 0.5, "mean_absolute_difference_in_changes_between_members_as_percent_of_their_mean_size": 4.1}, "PBEsol against r²SCAN+rVV10": {"on_each_member's_sign": {"agree": 3, "disagree": 0}, "on_each_pair's_order": {"agree": 2, "disagree": 0, "too_close_to_tell": 1}, "mean_difference": -1.37, "mean_absolute_difference_as_percent_of_the_mean_size": 1.1, "mean_absolute_difference_in_changes_between_members_as_percent_of_their_mean_size": 7.8}, "LDA against r²SCAN+rVV10": {"on_each_member's_sign": {"agree": 3, "disagree": 0}, "on_each_pair's_order": {"agree": 2, "disagree": 1}, "mean_difference": 0.533, "mean_absolute_difference_as_percent_of_the_mean_size": 2.0, "mean_absolute_difference_in_changes_between_members_as_percent_of_their_mean_size": 16.0}}}]}